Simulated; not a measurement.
{"formula": "Mg2Zn3SeS4", "space_group": "I-4m2", "property": "point defect", "of": {"defect": "S vacancy", "site": ["S", "4f", 0, 0.5, 0.0467]}, "method": {"name": "r²SCAN supercell at one k-point, searched from several starting structures in PBEsol, corrected for its size, and set against HSE06's band edges", "program": "VASP 6.6.1, with our DFT code for the band edges and the permittivity, and pydefect 0.10.1 for the correction", "known_error": "Seven anion vacancies' levels were 0.6 eV from measured ones on average; formation energies were 0.5 eV off for Schottky and Frenkel pairs, nearly all in halides, and a like calculation of neutral oxygen vacancies was 0.8 eV off."}, "notes": ["The remaining notes are on the crystal's structure and ground state.", "The gap in r²SCAN is typically 20 to 30% too narrow, by our tests."], "caution": "Some of these results are doubtful; see the notes after them.", "structure": {"cell": {"a": 3.917, "c": 27.898}, "sites": [["Mg", "4e", 0, 0, 0.1925], ["Zn", "2a", 0, 0, 0], ["Zn", "4e", 0, 0, 0.4066], ["Se", "2c", 0, 0.5, 0.25], ["S", "4f", 0, 0.5, 0.0467], ["S", "4f", 0, 0.5, 0.6403]], "relaxed_in": "r²SCAN", "starting_structure": "a calculated one, made by putting other elements into a structure from the Materials Project or the Crystallography Open Database and relaxing it with the learned potential PET-OMat"}, "values": {"host_band_gap_eV": 3.53, "stable_charges": [2, 0, -2], "further_charges_may_be_stable": true, "transition_levels": [{"charges": "+2/0", "above_valence_band_eV": 1.96, "below_conduction_band_eV": 1.57}, {"charges": "0/-2", "above_valence_band_eV": 3.16, "below_conduction_band_eV": 0.37}], "formation_energy_with_fermi_level_at_valence_band_top_eV": {"+2": -1.72, "+1": 0.58, "0": 2.2, "-1": 5.37, "-2": 8.51}, "formation_energy_with_fermi_level_in_mid_gap_eV": 1.81, "growth_for_these_energies": {"favours_the_defect": "most", "chemical_potentials_from_elements_at_0_K_eV": {"S": -1.96}, "in_equilibrium_with": ["the phases into which the crystal would decompose, in its place", "elemental Zn", "solid ZnS from the Materials Project"]}, "opposite_growth": {"chemical_potentials_from_elements_at_0_K_eV": {"S": -0.26}, "in_equilibrium_with": ["the phases into which the crystal would decompose, in its place", "elemental Se", "solid ZnS from the Materials Project", "solid ZnSe from the Materials Project"], "adds_to_formation_energy_eV": 1.7}, "capture_of_a_carrier": {"charge_before": 1, "captures": "electron", "zero_phonon_line_eV": 1.91, "relaxation_energy_eV": 1.2, "mean_phonon_energy_meV": 15, "huang_rhys_factor": 78.1, "classical_barrier_to_nonradiative_capture_eV": 0.1, "emission_peak_if_radiative_eV": 0.71, "emission_width_at_300_K_eV": 0.6}}, "ground_state": {"method": "r²SCAN", "program": "our DFT code", "energy_above_hull_meV_per_atom": 41, "magnetic_order": "none"}, "notes_on_the_results": {"notes": ["Charges from +2 to −2 were calculated, in a supercell of 90 atoms whose images lie 11.7 Å apart. There, at one mean-value k-point, away from Γ, VASP relaxed 14 defect structures with PBEsol, and then, with r²SCAN, the best at each charge that the defect held. A relaxation stops, often at its first step in the second functional, once it is predicted to gain under 4 meV more in the first or 8 meV in the second, and that gain is counted. One that runs out of steps may have up to 50 meV left. The size correction (after Kumagai and Oba) uses a static permittivity of 7.5 to 7.9 by axis. Of two sites it is on the one that is lowest at a charge of +2, by 0.32 eV in PBEsol. Its other charges were started only there, and on another site its levels may differ.", "Aligned by the mean electrostatic potential, HSE06's valence-band top lies 0.45 eV below r²SCAN's, and its conduction-band bottom 0.12 eV above r²SCAN's, whose gap is 2.96 eV with the supercell's settings. Unless it is said below, a deep level stays put while those edges move, so its depth changes by that edge's shift.", "The level (+2/0) takes more than one electron at once (negative U), and there the charge +1 lies 0.34 eV higher. The level (0/−2) takes more than one electron at once, but there the charge −1 lies 0.01 eV higher, so near that a negative U isn't shown.", "At a charge of +2, its 4 nearest Zn (at first 2.35 Å away) move about 0.6 Å outwards. At a charge of 0, its 4 nearest Zn (at first 2.35 Å away) move by up to 0.3 Å outwards and 0.6 Å inwards. At a charge of −2, its 4 nearest Zn (at first 2.35 Å away) move about 0.4 Å inwards.", "These energies put the crystal 41 meV per atom above its competing phases of other formulas, so it is taken as level with them, which narrows the chemical potentials' range or fixes them.", "At a charge of +1 the defect can capture an electron from the conduction-band bottom, which frees 1.91 eV. The atoms then move, by 9.3 amu^½ Å in mass-weighted distance, and give 1.20 eV to phonons, so the emission peaks at 0.71 eV. Of that relaxation, 0.12 eV is the correction for the cell's size, mostly for the ions' polarisation beyond it. The motion and its forces are only those within the cell. By the forces that set off that motion, the phonons' mean energy is 15 meV, and so the Huang–Rhys factor is 78. That makes the band 0.32 eV wide at half its height in the cold, and 0.60 eV at 300 K. The two states' parabolas cross 0.10 eV up, which is the classical barrier to capture without light. Any error in HSE06's gap passes into these energies. This capture is at the level (+1/0), 1.62 eV above the valence-band top and 1.91 eV below the conduction-band bottom. That isn't among the levels above, since the state at a charge of +1 misses being stable by 0.34 eV where it comes nearest. In that state, with one unpaired electron and 50% of the atoms' spin on four Zn, its 4 nearest Zn (at first 2.35 Å away) move about 0.2 Å outwards. Stiff modes rule the phonons' mean energy, so the Huang–Rhys factor is a lower bound. In our tests in GaN, this method's emission peaks were 0.15 to 0.9 eV too low.", "With the Fermi level less than 0.86 eV above the valence-band top its energy is below zero, so it would form until it had pushed the Fermi level back.", "HSE06 often makes so wide a gap too narrow, by a few tenths of an eV or, in the widest, by over 2 eV, so levels may lie further from one edge or both than is given, and one just inside the true gap may be missed. The edges' error also passes into the formation energies of charged states, and of those with a shallow or localised carrier."]}, "run_times": {"this_property": ["Our DFT code, r²SCAN single point (10 atoms, 49 k-points): 7 s on 4 vCPUs (AMD EPYC).", "Our DFT code, HSE06 single point with band energies (10 atoms, 49 k-points, bands at 2 k-points): 62 s on 16 vCPUs (AMD EPYC).", "Our DFT code, r²SCAN single point with band energies (10 atoms, 144 k-points, bands at 4 k-points): 10 s on 4 vCPUs (AMD EPYC).", "Our DFT code, r²SCAN DFPT Γ-point phonons, permittivity and Born charges with their ground state (10 atoms, 81 k-points, further k-points of its own for the field's response): 51 s on 4 vCPUs (AMD EPYC 9R45).", "pydefect, finite-size charge corrections, 16 runs: 2 to 3 s each on 4 vCPUs (AMD EPYC), summing to 42 s.", "Its runs, timed or not, include those on the perfect crystal, and any on an element, but not those behind its hull of competing phases."]}}